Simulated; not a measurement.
{"formula": "Mg5InBi4", "space_group": "C2/m", "property": "Bader charges", "method": {"name": "r²SCAN+rVV10, with Bader's analysis of the density", "program": "our DFT code", "known_error": "In our tests on over 100 crystals, our DFT code's and VASP's mean charges of an element differed by 0.01 e in the median, and by about 0.3 e at most, in perchlorates, where our DFT code's match a calculation with all the electrons."}, "notes": ["Sites are numbered by element in the order of the structure's list, and are given only where an element's atoms differ by 0.05 e or more.", "A Bader charge is not an oxidation state: in a salt it's usually smaller, and in an alloy it also counts how the atoms share the space.", "Our own script averages the atoms' charges, and gives any maximum of the density on a bond between two like atoms of a non-metal or metalloid to those atoms.", "Electrons between the atoms, as in an electride, count as an atom's unless the density has a maximum there.", "The values leave out spin–orbit coupling."], "structure": {"cell": {"a": 17.769, "b": 4.577, "c": 7.218, "beta": 91.3}, "sites": [["Mg", "2a", 0, 0, 0], ["Mg", "4i", 0.3187, 0, 0.9939], ["Mg", "4i", 0.319, 0, 0.5143], ["In", "2c", 0, 0, 0.5], ["Bi", "4i", 0.1774, 0, 0.747], ["Bi", "4i", 0.4476, 0, 0.7622]], "relaxed_in": "r²SCAN+rVV10", "starting_structure": "a calculated one from the Alexandria database"}, "values": {"mean_charges_e": {"Mg": 1.49, "In": 0.4, "Bi": -1.96}, "charges_of_unlike_sites_e": {"Bi1": -2.26, "Bi2": -1.66}, "mean_basin_volumes_Å3": {"Mg": 8.9, "In": 26.7, "Bi": 55.5}}, "ground_state": {"method": "r²SCAN+rVV10", "program": "our DFT code", "energy_above_hull_meV_per_atom": 69, "magnetic_order": "none"}, "run_times": {"this_property": ["Our DFT code, r²SCAN+rVV10 single point with Bader charges (10 atoms, 360 k-points): 23 s on 16 vCPUs (AMD EPYC)."]}}